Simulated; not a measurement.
{"formula": "PtSe4", "space_group": "P2_1/c", "property": "optical response and colour of a metal", "method": {"name": "r²SCAN+rVV10", "program": "dft", "known_error": "In our tests on 21 metals, its reflectance near 633 nm missed the measured one by 4 percentage points in the median, but by 19 to 28 in copper, TiN and AuAl₂, and in an earlier test by 38 in VN."}, "notes": ["The spectrum is that of independent particles, without local fields or spin–orbit coupling. The free electrons' damping isn't calculated, but taken as 0.1 eV. The transitions between bands are smeared by 0.1 eV, and their lifetimes, which would smooth peaks and dips, are left out.", "A reflectance is a flat surface's at normal incidence, and the colour is that of its mirror reflection in daylight. They and ε are means over polarisations. The film is free-standing and has that mean ε, and the sunlight is AM1.5G. The sphere is far smaller than the wavelength, and a value for a range is a mean over photon energy.", "Local fields would change ε most for light polarised perpendicular to its layers.", "The lowest plasmon is taken as the first energy at which ε₁ rises through zero with an ε₂ under 2, or under 5 if that zero is sharp. The strongest peak of energy loss can lie far higher."], "values": {"unscreened_plasma_energy_of_free_electrons_eV": 1.59, "least_unscreened_plasma_energy_over_polarisations_eV": 1.39, "polarisation_of_plasmon_and_onset": "in the direction in which the crystal conducts best", "lowest_plasmon_eV": 4.88, "interband_onset_eV": null, "width_of_clear_window_above_plasmon_eV": 0.0, "reflectance_percent": {"450 nm": 48, "550 nm": 48, "633 nm": 45, "650 nm": 45}, "permittivity_at_633_nm": {"ε1": 17, "ε2": 15}, "interband_ε2": {"0.5 eV": 9.3, "0.75 eV": 10, "1 eV": 12, "1.25 eV": 10, "1.5 eV": 10, "2 eV": 16, "3 eV": 17, "5 eV": 6.0}, "colour_CIELAB": {"L*": 75, "a*": -2, "b*": 0, "C*": 2}, "sunlight_absorbed_by_an_opaque_piece_percent": 56, "daylight_through_a_10_nm_film_percent": 22, "width_of_hyperbolic_range_eV": 0.0, "absorption_of_a_small_sphere_in_water_um2_per_um3": {"400 to 700 nm": 11, "700 to 1350 nm": 3.2}, "mean_interband_ε2_from_800_to_2500_nm": 10}, "structure": {"cell": {"a": 6.639, "b": 4.978, "c": 6.886, "beta": 91.82}, "sites": [["Pt", "2a", 0, 0, 0], ["Se", "4e", 0.2007, 0.1945, 0.2816], ["Se", "4e", 0.2866, 0.6763, 0.9822]], "relaxed_in": "r²SCAN+rVV10", "starting_structure": "a calculated one from the Alexandria database"}, "ground_state": {"method": "r²SCAN+rVV10", "program": "dft", "energy_above_hull_meV_per_atom": 64, "magnetic_order": "none"}, "notes_on_the_results": {"notes": ["The DFT code found the electrons' ground state again for the spectrum, with its own PAW datasets, at the structure that an earlier build had relaxed. The spectrum's ε₁ includes, at each photon energy, the part from the empty bands above those that are summed, and from the atoms' cores where their datasets allow that.", "The free electrons' plasma energy is 1.59 eV (1.7 at 33° from c, 1.7 along b and 1.4 at 35° from a). The plasmon is given for light polarised in the direction in which the crystal conducts best. That polarisation's ε₁ first rises through zero at 0.30 eV, but with an ε₂ of 13 that is too damped to count as a plasmon. The lowest zero that is sharp, or has little loss, is the plasmon at 4.88 eV.", "Up to 8 eV, the mean ε₂ of the transitions between bands has a local peak of 20 at 2.3 eV. For light polarised in the direction in which the crystal conducts best, the ε₂ of the transitions between bands is already over 1 at 0.3 eV, the lowest energy that is looked at, so no onset is given. It is over 1 at the plasmon, so no clear window, in which it would stay under 1, opens there.", "At 633 nm, depending on the polarisation, the reflectance runs from 42 to 50%, a contrast of 8 points.", "The absorption of a small sphere of it in water has no strong, clear peak between 0.5 and 5 eV, but rises to 57 μm² per μm³ by 5 eV. The sphere's plasmon needs ε₁ near −3.5 and a small ε₂.", "From 3.12 eV to 8 eV, the highest that is looked at, ε₁ is negative for one polarisation and positive for another. But to count as hyperbolic it has to be larger in size than ε₂ in both, and no such range is 0.05 eV wide. Within that stretch it comes nearest at 7.68 eV, where ε is −2.0 + 4.2i along b and 2.2 + 3.3i at 28° from a."]}, "run_times": {"this_property": ["r²SCAN+rVV10 single point with independent-particle optics (10 atoms, 280 k-points, 77 empty bands, k·p interpolation between 140 of the k-points): 1.8 min on 16 vCPUs (Intel Xeon)."]}}